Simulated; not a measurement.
{"material": "amorphous InGaZnO₄", "defect": "H in place of O", "method": "These results are calculated by density functional theory, in the hybrid HSE06 unless a key names another functional. The film is modelled by 6 periodic cells, with no surface, which were chosen from 8 for a low energy and a wide gap. First the learned potential PET-MAD-S 1.6 quenched them from the melt at about 60 K/ps, with springs to keep hot anions from pairing. r²SCAN then aged each by keeping whichever of over 100 local disturbances lowered it, and r²SCAN+rVV10 relaxed it to zero stress. Plain r²SCAN then relaxed its atoms once more. Each site is a random O atom of a cell. The film only relaxes about the defect, and isn't melted or annealed with it, so an impurity that was there during growth may be bonded otherwise. Our plane-wave PAW DFT code relaxed each charge at fixed volume and spin, first in r²SCAN (500 eV) from distorted starts and from the neighbouring charges' structures, and then in HSE06 (450 eV) from the best of those, at the k-point (¼, ¼, ¼), with Γ too for the band edges. Spin–orbit coupling and zero-point motion are left out. Charged cells have Kumagai and Oba's correction, and vertical levels that of Gake et al., both in our own code, with the film's dielectric constants from perturbation theory in r²SCAN, at Γ in one to three of its cells.", "known_error": "In our tests, mostly on vacancies, H and main-group guests in oxides and nitrides, a site's thermodynamic level in HSE06 moved by 0.05 eV in VASP at the same structures (root mean square), by 0.2 in a cell four times as large, and by 0.2 with 60% more starts, which moved a mean of six sites by 0.1. Most hardly moved, and a few by 1 eV or more. Those starts moved HSE06's vertical levels by 0.4 eV, and formation energies in both HSE06 and r²SCAN by 0.2, apart from two sites in Si₃N₄. Where we compared them, HSE06's gaps of such cells lay from about 1.5 eV under measured ones (SiO₂ and AlN) to about 1 over (Nb₂O₅), so whether a level near an edge is in a real film's gap isn't settled.", "check_against_measurements": "In HSE06, eleven vertical levels in amorphous oxides were 0.9 eV from measured absorption, photoemission and detrapping energies (root mean square), which misses our bar of 0.6, though an absorption also has the attraction that these leave out. The error in a change was 1.2 eV, against 2.1 for predicting none. HSE06's thermodynamic levels in two silicate glasses failed against redox potentials in melts: under 80% of pairs were in order, and changes were worse than predicting none. A melt compensates each charge and these cells don't, and the errors follow the defect's charge, by about 1 eV for each unit.", "definitions": "A level is the Fermi level at which two relaxed charges are equal in energy, whatever barrier lies between them. A vertical level keeps the atoms of its first charge, and has no attraction between electron and hole. Each method's edges are its own highest filled and lowest empty levels of the same cell with nothing added. They can be tail states, and they and the film's own traps can lie on the miscoordinated atoms that a fast quench leaves. U is the level at which a charge gains an electron less that at which it loses one. It is given only at sites where every carrier is on or beside the defect, so its mean needn't be the difference of the mean levels. A carrier counts as spread if under about half of it lies in a sphere of 15 atoms' volume. So small a cell can't hold a shallow, hydrogen-like state. A state with no unpaired electron is spin-restricted. Each method has its own state of each charge, which is the lowest that it found, except that one with a spread carrier has to be 0.7 eV lower to count, and one with a carrier trapped elsewhere 0.5 eV. Charges that weren't tried can be lower, as the film itself can trap further carriers. A bond is any contact within 0.45 Å of the covalent radii's sum that no third atom bridges at over 80°. Formation energies have the Fermi level at the method's own valence edge, and exchange atoms with H₂ molecules and O₂ molecules. They leave out what the glass itself gained, where undoing the defect shows a gain. An atom's spin or share is that in its Voronoi cell.", "charges_tried": ["+1", "0", "−1"], "site": "4 of 6", "place_angstrom": [-0.04, 4.95, 4.36], "bonds_of_the_O_that_was_there_in_r2scan": "Ga at 1.89, Zn at 1.99, Zn at 1.99, In at 2.13 Å", "the_host_cells_atoms_by_number_of_bonds_in_r2scan": {"Ga": {"4": 9, "5": 5, "6": 1}, "In": {"5": 5, "6": 10}, "O": {"3": 24, "4": 36}, "Zn": {"4": 11, "5": 4}}, "structure_before_relaxing_made_from_the_r2scan_host": {"lattice_angstrom": [[10.903, -0.011, -0.027], [-0.012, 10.698, -0.102], [-0.027, -0.1, 10.955]], "positions_angstrom": {"Ga1": [5.69, 5.49, 4.15], "Ga2": [9.83, 1.01, 4.79], "Ga3": [9.52, 4.23, 11.1], "Ga4": [4.11, -0.54, 3.29], "Ga5": [3.78, 9.61, 0.17], "Ga6": [2.34, 6.7, 9.95], "Ga7": [9.78, 8.36, 5.24], "Ga8": [8.16, 7.44, -0.08], "Ga9": [10.02, 4.22, 5.88], "Ga10": [1.46, 1.82, 6.13], "Ga11": [1.55, 4.39, 7.52], "Ga12": [-0.01, 6.71, 0.47], "Ga13": [7.14, 2.9, 5.71], "Ga14": [5.01, 8.21, 5.47], "Ga15": [5.27, 1.11, 8.09], "In16": [8.59, 1.51, 8.51], "In17": [2.72, 9.09, 8.07], "In18": [6.26, 4.55, 12.26], "In19": [7.21, 10.22, 10.59], "In20": [3.75, 6.66, 1.92], "In21": [1.58, 0.93, 1.96], "In22": [7.14, 10.53, 5.3], "In23": [9.68, 1.56, 0.81], "In24": [7.26, 4.57, 8.95], "In25": [11.16, 9.44, 10.3], "In26": [0.88, 8.36, 2.6], "In27": [9.12, 5.59, 3.28], "In28": [4.13, 5.8, 7.1], "In29": [4.2, 4.17, -1.23], "In30": [3.87, 2.98, 3.33], "O31": [9.85, 7.59, 10.16], "O32": [3.21, 2.49, 10.66], "O33": [10.76, 5.06, 7.33], "O34": [8.02, 0.63, 1.49], "O35": [9.54, 3.87, 1.92], "O36": [7.96, 1.67, 4.49], "O37": [6.08, 3.6, 10.45], "O38": [9.01, 0.54, 6.68], "O39": [3.69, 0.23, 8.37], "O40": [5.23, 7.38, 3.78], "O41": [9.3, 10.7, 9.89], "O42": [10.69, 9.85, 1.39], "O43": [1.63, 2.57, 7.81], "O44": [3.7, 7.79, 6.78], "O45": [4.45, 4.93, 2.85], "O46": [3.91, 9.66, 4.97], "O47": [2.21, 10.51, 0.02], "O48": [7.72, 8.63, 1.25], "O49": [5.56, 3.63, 4.93], "O50": [2.52, 4.99, 6.0], "O51": [9.61, 8.48, 7.1], "O52": [2.04, 9.99, 3.12], "O53": [8.32, 4.37, 5.25], "O54": [5.74, 2.71, 2.07], "O55": [2.07, 6.73, 3.03], "O56": [0.3, 5.04, -0.19], "O57": [3.71, 8.11, 9.82], "O58": [3.05, 5.4, 11.16], "O59": [10.59, 1.43, 3.07], "O60": [8.25, 6.23, 7.98], "O61": [0.65, 8.06, 4.85], "O62": [8.11, 5.48, 10.88], "O63": [6.79, 0.59, 8.94], "O64": [1.24, 7.59, 8.7], "O65": [5.65, 6.68, 0.85], "O66": [0.68, 2.01, 0.3], "O67": [3.73, 1.06, 2.41], "O68": [1.96, 3.17, 2.44], "O69": [5.79, 6.15, 5.9], "O70": [6.55, 8.85, 6.33], "O71": [7.79, 3.18, 7.49], "O72": [5.41, 5.67, 8.77], "O73": [10.7, 2.55, 5.58], "O74": [2.7, 5.26, 8.66], "O75": [1.02, 10.36, 8.58], "O76": [4.71, 2.93, 8.02], "O77": [8.9, 2.84, 10.13], "O78": [7.13, 5.43, 2.98], "O79": [0.73, 0.15, 5.84], "O80": [7.06, 8.27, 9.62], "O81": [9.15, 9.87, 4.26], "O82": [2.93, 2.13, 5.09], "O83": [6.08, 10.27, 3.39], "O84": [8.66, 7.05, 4.75], "O85": [10.09, 7.01, 2.05], "O86": [5.94, 1.32, 6.31], "O87": [4.17, 8.82, 1.79], "O88": [1.47, 7.77, 0.44], "O89": [5.23, 10.69, 0.02], "Zn90": [7.69, 8.19, 7.76], "Zn91": [10.29, 6.86, 8.16], "Zn92": [1.55, 6.1, 4.72], "Zn93": [0.2, 3.35, 3.21], "Zn94": [1.78, 3.77, 0.58], "Zn95": [10.51, 10.23, 7.29], "Zn96": [5.43, 7.18, 9.97], "Zn97": [4.33, 2.7, 6.2], "Zn98": [8.96, 9.74, 2.29], "Zn99": [1.98, 9.57, 5.04], "Zn100": [7.74, 6.07, 6.13], "Zn101": [6.83, 1.35, 2.84], "Zn102": [2.18, 1.23, 9.48], "Zn103": [4.72, 1.74, 0.7], "Zn104": [6.16, 8.3, 2.34], "H105": [-0.04, 4.95, 4.36]}}, "gap_in_hse06_ev": 2.78, "gap_in_r2scan_ev": 1.63, "levels": [{"charges": "+1/0", "above_valence_edge_in_hse06_ev": null, "below_conduction_edge_in_hse06_ev": null, "notes_on_hse06": ["Here there is no value, as a carrier is spread over the cell at charge 0."]}, {"charges": "0/−1", "above_valence_edge_in_hse06_ev": null, "below_conduction_edge_in_hse06_ev": null, "notes_on_hse06": ["Here there is no value, as a carrier is spread over the cell at charge 0 and −1."]}], "states_in_hse06": [{"charge": "+1", "unpaired_electrons": 0, "lowest_of_the_charges_tried_at_fermi_levels": "throughout the gap", "formation_energy_in_hse06_ev": 0.36, "formation_energy_in_r2scan_ev": 1.38, "correction_included_in_hse06_ev": 0.06, "bonds_of_the_added_H": "Zn at 1.87, Zn at 1.89, In at 2.08 Å", "other_minima": [{"uncorrected_energy_over_this_in_hse06_ev": 0.15, "unpaired_electrons": 0}], "unpaired_electrons_tried_in_either_method": [0], "starts": {"HSE06": 2, "r²SCAN": 7}, "largest_force_ev_per_angstrom": 0.019, "relaxed_positions_of_atoms_that_moved_over_0.15_angstrom": {"Ga3": [10.05, 3.54, 11.21], "Ga8": [7.99, 7.44, -0.11], "Ga9": [9.64, 3.87, 6.45], "Ga12": [-0.27, 6.6, 0.53], "In18": [6.5, 4.58, 12.18], "In21": [1.67, 1.07, 1.94], "In23": [9.69, 0.91, 1.19], "In24": [7.48, 4.56, 9.1], "O34": [7.72, 0.96, 1.21], "O42": [10.54, 9.7, 1.39], "O45": [4.27, 5.0, 3.11], "O47": [2.08, 10.56, 0.08], "O54": [5.69, 2.86, 2.09], "O56": [0.4, 5.01, -0.04], "O66": [0.28, 2.12, 0.45], "O71": [8.08, 3.17, 7.34], "O73": [10.7, 2.7, 5.44], "O77": [8.99, 3.15, 9.79], "O85": [10.01, 7.08, 2.17], "O88": [1.27, 7.7, 0.43], "O89": [5.12, 10.77, -0.09], "Zn94": [2.01, 4.01, 0.73], "Zn98": [9.07, 8.92, 2.49], "Zn102": [2.29, 1.26, 9.32], "H105": [0.12, 5.02, 4.16]}}, {"charge": "0", "unpaired_electrons": 1, "carriers": "some spread over the cell", "bonds_of_the_added_H": "Zn at 1.86, Zn at 1.90, In at 2.09 Å", "atoms_with_most_spin": [{"atom": "In17", "spin": 0.04, "from_the_added_atom_angstrom": 6.2, "bonds": "O at 2.06, O at 2.10, O at 2.17, O at 2.21, O at 2.23 Å"}], "unpaired_electrons_tried_in_either_method": [1], "starts": {"HSE06": 4, "r²SCAN": 18}, "largest_force_ev_per_angstrom": 0.02, "relaxed_positions_of_atoms_that_moved_over_0.15_angstrom": {"Ga3": [10.03, 3.54, 11.21], "Ga8": [7.98, 7.43, -0.11], "Ga9": [9.64, 3.86, 6.46], "Ga12": [-0.27, 6.6, 0.53], "In18": [6.48, 4.58, 12.19], "In21": [1.67, 1.07, 1.94], "In23": [9.69, 0.9, 1.19], "In24": [7.47, 4.55, 9.1], "In25": [11.12, 9.3, 10.24], "O34": [7.72, 0.96, 1.2], "O42": [10.54, 9.69, 1.39], "O45": [4.27, 5.0, 3.1], "O47": [2.08, 10.56, 0.09], "O54": [5.69, 2.85, 2.1], "O56": [0.39, 5.0, -0.04], "O66": [0.27, 2.13, 0.45], "O71": [8.07, 3.16, 7.33], "O73": [10.71, 2.7, 5.43], "O77": [8.98, 3.15, 9.79], "O85": [10.01, 7.07, 2.18], "O88": [1.27, 7.69, 0.44], "O89": [5.12, 10.77, -0.09], "Zn94": [2.0, 4.0, 0.72], "Zn98": [9.06, 8.91, 2.49], "Zn102": [2.28, 1.26, 9.32], "H105": [0.12, 5.03, 4.16]}}, {"charge": "−1", "unpaired_electrons": 0, "carriers": "some spread over the cell", "bonds_of_the_added_H": "Zn at 1.84, Zn at 1.90, In at 2.09 Å", "other_minima": [{"uncorrected_energy_over_this_in_hse06_ev": 0.17, "unpaired_electrons": 0}, {"uncorrected_energy_over_this_in_hse06_ev": 0.53, "unpaired_electrons": 2}], "unpaired_electrons_tried_in_either_method": [0, 2], "starts": {"HSE06": 3, "r²SCAN": 29}, "largest_force_ev_per_angstrom": 0.024, "relaxed_positions_of_atoms_that_moved_over_0.15_angstrom": {"Ga3": [10.02, 3.53, 11.21], "Ga8": [7.97, 7.41, -0.11], "Ga9": [9.64, 3.84, 6.46], "Ga12": [-0.26, 6.59, 0.54], "In16": [8.71, 1.43, 8.6], "In18": [6.47, 4.58, 12.19], "In21": [1.67, 1.06, 1.94], "In23": [9.7, 0.89, 1.18], "In24": [7.46, 4.54, 9.1], "In25": [11.13, 9.29, 10.24], "In27": [9.14, 5.48, 3.38], "O31": [9.71, 7.52, 10.2], "O34": [7.72, 0.97, 1.2], "O35": [9.61, 3.91, 2.05], "O42": [10.55, 9.68, 1.4], "O45": [4.29, 4.99, 3.08], "O47": [2.08, 10.55, 0.1], "O54": [5.7, 2.85, 2.1], "O56": [0.38, 4.99, -0.04], "O66": [0.28, 2.13, 0.45], "O71": [8.07, 3.15, 7.33], "O73": [10.71, 2.7, 5.43], "O77": [8.97, 3.14, 9.79], "O85": [10.01, 7.06, 2.18], "O88": [1.28, 7.68, 0.45], "O89": [5.13, 10.77, -0.09], "Zn94": [1.99, 3.99, 0.71], "Zn98": [9.07, 8.89, 2.48], "Zn102": [2.27, 1.26, 9.32], "Zn103": [4.82, 1.86, 0.64], "H105": [0.13, 5.03, 4.16]}}]}